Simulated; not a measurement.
{"formula": "RbP15", "space_group": "P-1", "property": "orbital make-up of the electronic states", "method": {"name": "r²SCAN+rVV10, with Löwdin's projections of the states", "program": "our DFT code", "known_error": "In our tests on 61 crystals, our DFT code and VASP agreed within 0.05 eV on a centre and 1 point on a share nine times in ten, but another choice of orbitals often changes a share by 10 to 60% of itself, and typically moves a centre by 0.1 eV, or by 0.3 for an early metal's d and 0.7 for a metal's p."}, "notes": ["Our DFT code projects the states on free atoms' orbitals, made orthogonal by Löwdin's method, and our own script averages over energy, so counts and shares are approximate.", "A shell's centre is the mean energy of the middle 80% of its filled states, over all its element's atoms, and its marks are the means around their 10% and 90% points. Its count includes its share of the bonds, so a formally empty shell has one too.", "Energies are from the valence-band top, and states are counted down to −17 eV. A shell may have gaps between its marks, so its centre is a mean and needn't be a level. Weight in a distant band can pull a mark far out, and the centre too.", "The shares of the highest filled and the lowest empty state are means over any states that are degenerate with them. Those within 0.3 eV can differ, since a flatter band nearby can outweigh that state.", "The rest of the states lies in shells that aren't named, such as most elements' outer s, or in no orbital, as between the atoms. Most metals' empty p shells aren't projected on, so their neighbours' counts and shares take in part of that weight.", "These states are calculated without spin–orbit coupling, which would split Rb 4p.", "The remaining notes are on the crystal's structure and ground state.", "The gap in r²SCAN+rVV10 is typically 20 to 30% too narrow, by our tests."], "structure": {"cell": {"a": 7.271, "b": 9.231, "c": 12.235, "alpha": 88.94, "beta": 78.21, "gamma": 71.05}, "sites": [["Rb", "2i", 0.2183, 0.2894, 0.4968], ["P", "2i", 0.0121, 0.1565, 0.0865], ["P", "2i", 0.0175, 0.0705, 0.6851], ["P", "2i", 0.0294, 0.6063, 0.855], ["P", "2i", 0.1114, 0.7326, 0.1929], ["P", "2i", 0.1145, 0.6024, 0.6758], ["P", "2i", 0.2066, 0.9148, 0.7843], ["P", "2i", 0.2482, 0.0027, 0.3086], ["P", "2i", 0.2886, 0.6188, 0.315], ["P", "2i", 0.3031, 0.0392, 0.1258], ["P", "2i", 0.3137, 0.516, 0.9138], ["P", "2i", 0.3366, 0.8086, 0.0627], ["P", "2i", 0.3378, 0.7092, 0.6664], ["P", "2i", 0.3877, 0.2709, 0.8735], ["P", "2i", 0.4718, 0.4082, 0.2149], ["P", "2i", 0.4819, 0.7658, 0.309]], "relaxed_in": "r²SCAN+rVV10", "starting_structure": "a calculated one from the Materials Project"}, "values": {"filled_shells": {"Rb 4p": {"electrons_per_atom": 6.0, "centre_eV": -10.94, "lower_mark_eV": -11.2, "upper_mark_eV": -10.8}, "P 3p": {"electrons_per_atom": 3.4, "centre_eV": -3.84, "lower_mark_eV": -10.0, "upper_mark_eV": -0.9}}, "shares_within_0.3_eV_of_the_valence_band_top_percent": {"P 3p": 94, "the rest": 6}, "shares_within_0.3_eV_of_the_conduction_band_bottom_percent": {"P 3p": 74, "the rest": 26}, "shares_of_the_highest_filled_state_percent": {"P 3p": 95, "the rest": 5}, "shares_of_the_lowest_empty_state_percent": {"P 3p": 75, "the rest": 25}}, "ground_state": {"method": "r²SCAN+rVV10", "program": "our DFT code", "energy_above_hull_meV_per_atom": 0, "magnetic_order": "none"}, "notes_on_the_results": {"notes": ["The highest energy at which Rb 4p holds most of the states is −10.73 eV, with no empty range between that and the next filled states."]}, "run_times": {"this_property": ["Our DFT code, r²SCAN+rVV10 single point with density of states (32 atoms, 36 k-points, 315-point k-mesh for the density of states): 3.0 min on 16 vCPUs (Intel Xeon)."]}}